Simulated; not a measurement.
{"formula": "CaBePF", "space_group": "P4/nmm", "property": "refractive index and optical absorption", "method": {"name": "r²SCAN by independent particles, moved to HSE06's gap, without excitons, local fields, phonons or spin–orbit coupling", "program": "dft", "known_error": "In our tests on 54 crystals with direct gaps over 1.2 eV, it missed the refractive index measured below the gap by 3% on average, while Abbe numbers were about a quarter too high, and absorption near the edge was often only half the measured."}, "notes": ["The onsets share the error of HSE06's gap. In our tests on 150 semiconductors to which it gave 1 to 4 eV, HSE06 missed the measured gap by 0.3 eV on average, and was up to about 1 eV too narrow in ionic ones.", "The remaining notes are on the crystal's structure and ground state.", "The gap in r²SCAN is typically 20 to 30% too narrow, by our tests."], "caution": "Some of these results are doubtful; see the notes after them.", "structure": {"origin_choice": 2, "cell": {"a": 3.708, "c": 8.479}, "sites": [["Ca", "2c", 0.25, 0.25, 0.3395], ["Be", "2a", 0.75, 0.25, 0], ["P", "2c", 0.25, 0.25, 0.8508], ["F", "2b", 0.75, 0.25, 0.5]], "relaxed_in": "r²SCAN", "starting_structure": "a calculated one from the Alexandria database"}, "values": {"refractive_index_at_long_wavelengths": 2.49, "electronic_permittivity": 6.21, "refractive_index_at_589_nm": 2.67, "refractive_index_at_589_nm_by_polarisation": {"across c": 2.77, "along c": 2.45}, "birefringence_at_long_wavelengths": 0.23, "birefringence_at_589_nm": 0.32, "abbe_number": null, "onset_of_direct_absorption_at_1_per_μm_eV": 2.84, "onset_above_band_gap_eV": 0.8, "onset_of_direct_absorption_at_10_per_μm_eV": 3.35, "direct_absorption_at_589_nm_per_μm": 0.017, "efficiency_of_an_ideal_solar_cell_0.5_μm_thick_by_direct_absorption_percent": 7.1}, "ground_state": {"method": "r²SCAN", "program": "dft", "energy_above_hull_meV_per_atom": 0, "magnetic_order": "none"}, "notes_on_the_results": {"notes": ["Every transition is moved up by 0.33 eV, which makes the least direct gap 2.04 eV, as in HSE06. That is also its band gap.", "The transition across r²SCAN's least direct gap, at Γ, is forbidden or nearly so: its Kane energy 2|p|²/m is under 0.01 eV. The first transition at that point whose mean Kane energy is 1 eV or more lies 1.21 eV higher.", "Direct absorption that is under 1 per μm, but can still matter in a thick piece, begins at the least direct gap of 2.04 eV.", "Some polarisation reaches 1 per μm at 2.68 eV, and at 3.16 eV all of them do, a spread of 0.48 eV. By axis, it is first reached at 2.68 eV across c and 3.16 eV along c. In between, the strongest absorption falls back to 1.0 per μm, at 2.81 eV.", "Up to 9 eV, the mean ε₂, smoothed by 0.1 eV, has a peak of 17 at 5.6 eV.", "Light of 589 nm lies above the direct gap, so the index there is the real part of a complex one, which we haven't tested and which can change fast with the wavelength. The mean index rises by 0.1698 from 656 to 486 nm, for an Abbe number of 9.8, which doesn't count, since the crystal absorbs at or near those wavelengths.", "Sunlight (AM1.5G) offers 13.8 mA/cm² above the band gap of 2.04 eV, of which a film 500 nm thick on a mirror, with no reflection at its front, absorbs 4.5. With only the radiative loss of a perfect absorber with that gap, a film's efficiency would be 7.1%."]}, "run_times": {"this_property": ["HSE06 single point (8 atoms, 72 k-points): 3 s on 16 vCPUs (AMD EPYC).", "r²SCAN single point with independent-particle optics (8 atoms, 144 k-points, 60 bands, k·p interpolation between the k-points): 18 s on 4 vCPUs (Intel Xeon).", "r²SCAN single point with independent-particle optics (8 atoms, 144 k-points, 1 k-point for the optics, 23 empty bands): 5 s on 4 vCPUs (Intel Xeon).", "Together these used 2.3 vCPU-minutes."]}}